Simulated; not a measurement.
{"formula": "ZnVAsO6", "space_group": "P-31c", "property": "elastic stiffness", "method": {"name": "r²SCAN, from the stresses under strains of about 1% with the atoms relaxed, at 0 K", "program": "dft", "known_error": "In our tests of r²SCAN on semiconductors and insulators without moments, the bulk modulus was typically 6% from the measured one (167 crystals), and the shear modulus 4%, mostly too high (57)."}, "notes": ["The constants are the independent ones, in Voigt's notation, with x along a and y in the plane of a and b.", "The first three moduli are a polycrystal's, as Hill's means of Reuss's and Voigt's bounds, and they give the sound speeds and the Debye temperature. The hydrostatic bulk modulus is a single crystal's, in the limit of zero pressure. The minimum conductivity is Cahill's estimate of what vibrations alone would carry in the same solid fully disordered, at high temperature, and isn't the crystal's.", "An elastically stable crystal can still have unstable vibrations.", "The remaining notes are on the crystal's structure and ground state.", "The gap in r²SCAN is typically 20 to 30% too narrow, by our tests."], "values": {"bulk_modulus_GPa": 161, "shear_modulus_GPa": 60.3, "young_modulus_GPa": 161, "poisson_ratio": 0.33, "elastically_stable": true, "elastic_constants_GPa": {"C11": 327, "C12": 179, "C13": 79.0, "C33": 202, "C44": 39.4, "C15": -4.3}, "density_g_per_cm3": 5.27, "hydrostatic_bulk_modulus_GPa": 151, "bulk_modulus_bounds_GPa": [151, 170], "shear_modulus_bounds_GPa": [55.6, 65.0], "universal_anisotropy_index": 0.97, "bulk_over_shear_modulus": 2.66, "young_moduli_along_x_y_z_GPa": [220, 220, 177], "linear_compressibilities_along_x_y_z_per_TPa": [1.37, 1.37, 3.88], "longitudinal_sound_speed_km_per_s": 6.76, "transverse_sound_speed_km_per_s": 3.38, "mean_sound_speed_km_per_s": 3.79, "debye_temperature_K": 523, "minimum_lattice_thermal_conductivity_W_per_m_K": 1.6}, "structure": {"cell": {"a": 4.841, "c": 8.912}, "sites": [["Zn", "2b", 0, 0, 0], ["V", "2c", "1/3", "2/3", 0.25], ["As", "2d", "2/3", "1/3", 0.25], ["O", "12i", 0.0069, 0.366, 0.6368]], "relaxed_in": "r²SCAN", "starting_structure": "a calculated one from the Alexandria database"}, "ground_state": {"method": "r²SCAN", "program": "dft", "energy_above_hull_meV_per_atom": 81, "magnetic_order": "none"}, "run_times": {"this_property": ["r²SCAN relaxation in a fixed cell for the elastic constants, 5 runs (18 atoms, 144 k-points): from 8 s (3 steps) to 19 s (6 steps) on 16 vCPUs (AMD EPYC), summing to 77 s."]}}